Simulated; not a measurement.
{"formula": "YSc2Rh", "space_group": "Cmcm", "property": "magnetic ordering temperature, exchange couplings and magnons", "method": {"name": "r²SCAN linear response, with a classical Monte Carlo", "program": "The DFT code and UppASD 6.0.2"}, "notes": ["The spins are turned slightly, with all the electrons free to relax, and the energy is mapped on E = −Σ J e·e over pairs of unit vectors, so a positive J favours parallel spins.", "The response is on a k-mesh of 648 points, with 92 empty bands and a smearing of 0.1 eV.", "The model leaves out anisotropy, which can hold a collinear order against a small gain.", "The Curie–Weiss temperature is much rougher than an ordering temperature, and can have the wrong sign where couplings compete.", "A coupling's neighbours are the number of such pairs that an atom of its first site has, on average."], "caution": "Some of these results are doubtful; see the notes after them.", "structure": {"cell": {"a": 3.729, "b": 11.666, "c": 8.528}, "sites": [["Y", "4c", 0, 0.0632, 0.25], ["Sc", "8f", 0, 0.3543, 0.0644], ["Rh", "4c", 0, 0.7585, 0.25]], "relaxed_in": "r²SCAN", "starting_structure": "a calculated one from the Alexandria database"}, "values": {"curie_temperature_K": null, "mean_field_temperature_K": 82, "curie_weiss_temperature_K": 82, "model_keeps_the_order": false, "magnon_bandwidth_meV": null, "mean_spins_with_what_they_induce_μB": {"Y": 0.31, "Sc": 0.31}, "chief_couplings": [{"pair": "Sc–Sc", "distance_Å": 3.17, "neighbours": 1, "J_meV": 1.47}, {"pair": "Sc–Sc", "distance_Å": 3.26, "neighbours": 2, "J_meV": 0.79}, {"pair": "Sc–Sc", "distance_Å": 3.57, "neighbours": 1, "J_meV": 3.36}, {"pair": "Sc–Sc", "distance_Å": 5.25, "neighbours": 4, "J_meV": 0.66}, {"pair": "Y–Sc", "distance_Å": 3.4, "neighbours": 4, "J_meV": 0.45}, {"pair": "Y–Sc", "distance_Å": 3.45, "neighbours": 4, "J_meV": 3.11}, {"pair": "Y–Y", "distance_Å": 3.73, "neighbours": 2, "J_meV": 3.51}, {"pair": "Y–Y", "distance_Å": 4.51, "neighbours": 2, "J_meV": -1.27}]}, "ground_state": {"method": "r²SCAN", "program": "dft", "energy_above_hull_meV_per_atom": 37, "magnetic_order": "ferromagnetic", "kind_of_order_is_decided_in_this_method": false}, "notes_on_the_results": {"notes": ["No d or f shell in it has a moment of over 0.25 μB, so the model takes the atoms with the largest moments for its spins. Such moments needn't act as rigid spins, so its temperatures may be far off.", "In this calculation it is a metal.", "All of one atom's couplings add up to: Y +20.5, Sc +21.5 meV. The model fades them out between 7 and 14 Å, and each sum is of the faded ones, though the chief couplings are given whole.", "Cooled in UppASD, the model ends in a spiral with a period of about 52 Å, 0.04 meV per spin below this order. That gain is 0.3% of the cooled state's energy. In that state the Y–Sc pairs at 3.45 Å that are parallel in this order have a mean cosine of +0.92, and the Sc–Sc pairs at 5.25 Å that are parallel in this order have a mean cosine of +0.77.", "In a classical Monte Carlo (UppASD) the cooled state orders at 60 K, against 82 K in mean field. Since that state isn't the collinear order that was calculated, only the mean-field figure, which is nearly the same for both, is given as a value. Moments this small change their size as they turn, which the model leaves out, so the temperatures may be wrong by a factor of two or more.", "The remaining notes are on the crystal's structure and ground state.", "Another structure of this formula, one from Alexandria in space group Pnma, lies 14 meV per atom below the crystal.", "DFT often gives a metal weak moments that the real one lacks, so this one's may not be real."]}, "run_times": {"this_property": ["r²SCAN single point (8 atoms, 96 k-points, spin-polarised, light settings): 34 s on 4 vCPUs (Intel Xeon).", "r²SCAN single point with exchange couplings (8 atoms, 648 k-points, spin-polarised): 2.3 h on 16 vCPUs (Intel Xeon).", "UppASD, classical Heisenberg Monte Carlo temperature scan with the model's ground state (6 spins and 1,118 couplings per cell, supercells of some thousands of spins): 2.5 min on 16 vCPUs (Intel Xeon).", "Together these used 37 vCPU-hours."]}}